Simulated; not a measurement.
{"formula": "Be3Mn4Si3O12S", "space_group": "P-43n", "property": "relaxed structure and ground state", "method": {"name": "vdW-DF-cx", "program": "VASP 6.6.1", "in_general": "The crystal is relaxed with density functional theory in VASP, a plane-wave PAW code, using vdW-DF-cx, a nonlocal van der Waals functional, with spin. DFT starts from a learned potential's guess (PET-MAD or PET-OMat) where that lies near the starting structure, and from the starting structure too where the guess goes far. A few collinear magnetic orders are tried wherever a moment survives, and the relaxation keeps the starting symmetry unless such an order lowers it. All this is at 0 K, for perfectly ordered crystals, without zero-point energy, spin–orbit coupling or a Hubbard U. VASP gives the energies, forces and stresses, and our own optimiser moves the atoms and the cell, with the stress corrected for the finite cutoff.", "caveats": ["This functional's exchange is a GGA's, which makes a magnetic insulator's gap far too narrow, or closes it. In our test rev-vdW-DF2 gave NiCl₂ 1.0 eV, where HSE06 gave 4.2."]}, "notes": ["This functional's exchange is a GGA's, which makes a magnetic insulator's gap far too narrow, or closes it. In our test rev-vdW-DF2 gave NiCl₂ 1.0 eV, where HSE06 gave 4.2."], "structure": {"cell": {"a": 8.254}, "sites": [["Be", "6c", 0.25, 0.5, 0], ["Mn", "8e", 0.1661, 0.1661, 0.1661], ["Si", "6d", 0.25, 0, 0.5], ["O", "24i", 0.0886, 0.3603, 0.6395], ["S", "2a", 0, 0, 0]], "relaxed_in": "vdW-DF-cx", "starting_structure": "a calculated one from the Materials Project", "before_relaxation": {"space_group": "P-43n", "cell": {"a": 8.387}, "sites": [["Be", "6c", 0.25, 0.5, 0], ["Mn", "8e", 0.1713, 0.1713, 0.1713], ["Si", "6d", 0.25, 0, 0.5], ["O", "24i", 0.0818, 0.3583, 0.6416], ["S", "2a", 0, 0, 0]]}}, "values": {"volume_Å3_per_atom": 12.22, "density_g_per_cm3": 3.28, "formation_energy_eV_per_atom": -2.302, "band_gap_eV": 2.56, "least_direct_gap_eV": 2.6, "magnetic_order": "antiferromagnetic", "net_spin_moment_μB_per_formula_unit": 0.0, "largest_atomic_spin_moment_μB": 3.9}, "notes_on_the_results": {"notes": ["Relaxed Be₃Mn₄Si₃O₁₂S: space group P-43n, 46 atoms in the primitive cell, 12.22 Å³ per atom, 3.28 g/cm³", "Neighbours: Be has 4 O at 1.64 Å [BeO₄ tetrahedron]. Mn has 3 O at 2.05 Å and 1 S at 2.37 Å [MnO₃S tetrahedron, angles 102 to 117°]. Si has 4 O at 1.64 Å [SiO₄ tetrahedron]. O has 1 Be at 1.64 Å, 1 Si at 1.64 Å and 1 Mn at 2.05 Å. S has 4 Mn at 2.37 Å. The shortest Be–Si distance is 2.92 Å, Be–Mn 3.15 Å, Mn–Si 3.15 Å and Mn–Mn 3.88 Å.", "Formation energy: −2.302 eV per atom, from hcp Be (space group P6_3/mmc), antiferromagnetic fcc Mn (space group Fm-3m, not its usual form), Si (space group Fd-3m), O₂ molecules and orthorhombic S₈ (space group Fddd).", "Magnetism: antiferromagnetic, with no net moment. Spins are opposed in 2/3 of the Mn–Mn pairs at 3.88 Å and in 2/3 at 4.57 Å. The spins form alternating (100) layers, 1.4 to 2.7 Å apart. The moments within atomic spheres, whose radii are about 0.4 of each atom's shortest bond and so grow with it, are Mn ±3.90, O ±0.04 μB. A doubled cell would be over our limit of 80 atoms, so spins that are one cell apart were parallel in every start.", "This is the lowest state found from four collinear starts. On the structure relaxed from parallel spins, rougher runs with fewer k-points give the states these energies in meV per Mn, by the share of Mn–Mn pairs that are opposed: this order (2/3 at 3.95 Å and 2/3 at 4.56 Å), −54; 2/3 at 3.95 Å and 1/3 at 4.56 Å, −53; none at 3.95 Å and all at 4.56 Å, −3.8; parallel, 0. With each relaxed and with the full k-points, this state lies 60 meV per Mn below parallel spins.", "This order strains the crystal by up to 0.2%, which is averaged out in the structure above.", "Band gap (vdW-DF-cx): 2.56 eV, indirect, from M to Γ. The least direct gap is 2.60 eV, at Γ."]}, "run_times": {"this_calculation": ["The learned potential PET-OMat, first guess at the structure, which DFT may not use (46 atoms): 10 s on 4 vCPUs (Intel Xeon).", "VASP, vdW-DF-cx single point, 8 runs (46 atoms, spin-polarised): from 3.1 min (3×3×3 k-mesh, light settings) to 11 min (36 k-points) on 32 vCPUs, summing to 43 min.", "The learned potential PET-OMat, finite-difference Hessian to precondition DFT's relaxation, 2 runs (46 atoms): 9 to 11 s each on 4 vCPUs (Intel Xeon).", "VASP, vdW-DF-cx relaxation, 2 runs (46 atoms, 3×3×3 k-mesh, spin-polarised, 4 steps): 17 to 18 min each on 32 vCPUs (AMD EPYC).", "VASP, vdW-DF-cx single point with band energies (46 atoms, 36 k-points, bands at 112 k-points, spin-polarised): 62 min on 32 vCPUs (AMD EPYC).", "Together these used 74 vCPU-hours."]}}